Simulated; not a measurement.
{"formula": "Y6Ir5Cu", "space_group": "Immm", "property": "Mössbauer parameters", "of": {"nucleus": "193Ir"}, "method": {"name": "r²SCAN", "program": "dft", "known_error": "These runs use's own PAW data, which differ from the ground state's."}, "notes": ["Spin–orbit coupling is left out, which can move the gradients at and beside Ir. In our tests it moved some heavy elements' by next to nothing, and Bi's in Bi₂Se₃ by over half.", "Where the asymmetry is near 1, the signs and Vzz's axis say little."], "caution": "Some of these results are doubtful; see the notes after them.", "values": {"sites": {"Ir1": {"isomer_shift_mm_per_s": 1.71, "quadrupole_splitting_mm_per_s": -0.16}, "Ir2": {"isomer_shift_mm_per_s": 1.37, "quadrupole_splitting_mm_per_s": -0.38, "Vzz_1e21_V_per_m2": -2.44, "asymmetry": 0.28, "Vzz_axis": "along b"}, "Ir3": {"isomer_shift_mm_per_s": 1.7, "quadrupole_splitting_mm_per_s": 0.4, "Vzz_1e21_V_per_m2": 2.27, "asymmetry": 0.96, "Vzz_axis": "along a"}}, "mean_isomer_shift_mm_per_s": 1.57}, "structure": {"cell": {"a": 4.874, "b": 6.732, "c": 14.651}, "sites": [["Y", "4g", 0, 0.248, 0], ["Y", "8l", 0, 0.2507, 0.3322], ["Ir", "2b", 0, 0.5, 0.5], ["Ir", "4i", 0, 0, 0.1664], ["Ir", "4j", 0.5, 0, 0.3346], ["Cu", "2c", 0.5, 0.5, 0]], "relaxed_in": "r²SCAN", "starting_structure": "a calculated one from the Alexandria database"}, "ground_state": {"method": "r²SCAN", "program": "dft", "energy_above_hull_meV_per_atom": 14, "magnetic_order": "none"}, "notes_on_the_results": {"notes": ["The parameters are for atoms at rest. Velocities are for the γ ray of 73 keV. The splitting has the sign of eQVzz, for the ground level's tabulated quadrupole moment Q of +751 mb (Stone, IAEA, INDC(NDS)-0833, 2021). A site's number counts its element's sites in the structure's order.", "At Ir1, a coarser mesh of k-points changes the quadrupole splitting by 0.10 mm/s.", "So its gradient, in 10²¹ V/m², isn't given as a value: Vzz = −1.04 along c and η = 0.16.", "At Ir3, a coarser mesh of k-points changes the quadrupole splitting by 0.03 mm/s.", "By Löwdin's projections in the DFT code, Ir1's d orbitals hold 8.17 electrons, and dxy + dx²−y² − (dxz + dyz)/2 − dz² is −0.01, with z along the axis of Vzz; Ir2's d orbitals hold 8.15 electrons, and dxy + dx²−y² − (dxz + dyz)/2 − dz² is +0.04, with z along the axis of Vzz; Ir3's d orbitals hold 8.15 electrons, and dxy + dx²−y² − (dxz + dyz)/2 − dz² is −0.03, with z along the axis of Vzz. These counts move charge from anions to cations, so they compare only between sites with like neighbours, and to about 0.03 electron. A positive imbalance makes Vzz more positive, but uneven p orbitals, which aren't counted, often outweigh it.", "The isomer shift is against Ir metal, from the density at the nucleus by a straight line that is fitted to the measured shifts of 7 sites. So few sites make the known error itself unsure, and five of them are complex ions, which we calculated in salts of our own choice."]}, "run_times": {"this_property": ["r²SCAN single point with electric field gradients (12 atoms, 960 k-points): 58 s on 4 vCPUs (Intel Xeon).", "r²SCAN single point with electric field gradients on a coarser k-mesh as a check (12 atoms, 432 k-points): 84 s on 4 vCPUs (Intel Xeon).", "r²SCAN single point (12 atoms, 432 k-points): 18 s on 16 vCPUs (AMD EPYC).", "Together these used 14 vCPU-minutes."]}}